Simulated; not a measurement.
{"material": "amorphous Si₀.₇Hf₀.₃O₁.₂₂N₀.₅₂ on Si", "family": "amorphous insulators on silicon, germanium and other cubic channels", "design": {"channel": "Si", "host": "Si", "guest": "Hf", "share": 0.3, "nitrogen": 0.3}, "what": "one cell of amorphous Si₀.₇Hf₀.₃O₁.₂₂N₀.₅₂", "formula": "Hf13N22O53Si30", "method": "Quenched from the melt with the learned potential PET-MAD, which also gave the vibrations, and relaxed with its cell in r²SCAN (our DFT code). The gap with vibrations is from one snapshot, so its difference from the gap at rest is noisy. A gap is at Γ. It passes over one filled level for every 20 anions, and up to as many empty ones that are spread over fewer than ten atoms. The optical permittivity is from r²SCAN in VASP.", "check_against_measurements": {"summary": "This method failed its check, against internal photoemission from one group on 12 channels and photoemission from seven groups on silicon. Between channels, a change in the insulator's conduction edge over the channel's valence edge was 0.68 eV off (root mean square), where 0.5 was allowed and predicting no change gives 0.70. A change of insulator was 0.69 eV off for electrons, against 0.64, and 0.87 for holes, against 0.92. Without silica, both were about twice as far off as predicting no change. Against internal photoemission, the conduction edges of insulators other than silica lay 0.5 eV too low on silicon, on average, and 0.5 eV too high on germanium. Barriers for holes were 0.7 eV too high on average, and Al₂O₃'s and HfO₂'s on silicon 0.9 to 2.3 eV too high. Nine of the alloy channels weren't compared, SiGe among them. The channel's gap, which the barrier for electrons subtracts, is unchecked, as are the density, the permittivity and the bonds.", "properties": {}}, "caveats": ["By our own rule, a cell is partly crystallised if its cations' strongest Bragg peak is over half a perfect crystal's. Glassy ones have 0.15 to 0.4 of it, and some lie between.", "The hybrid's gaps of these glasses can miss those of real films by about 2 eV either way. Silica's is 9.9 eV against a measured 8.9 (Afanas'ev and Stesmans, 2000)."], "quench_ps": 13.8, "partly_crystallised": false, "density_g_cm3": 4.551, "optical_permittivity_zz": 3.27, "gap_ev": {"r2scan": 4.147, "hse06": 5.095, "dielectric_dependent_pbe0": 6.333, "dielectric_dependent_pbe0_with_vibrations": 5.991}, "cations": {"Hf": {"anions_around": 5.692, "median_bond_angstrom": 2.088}, "Si": {"anions_around": 3.967, "median_bond_angstrom": 1.644}}, "largest_force_left_ev_angstrom": 0.019, "structure_from_learned_potential": {"lattice_angstrom": [[11.627, 0.0, 0.0], [0.0, 11.627, 0.0], [0.0, 0.0, 11.627]], "sites_fractional": [["O", 0.9605, 0.5193, 0.2767], ["Si", 0.0695, 0.4941, 0.6218], ["O", 0.294, 0.1848, 0.5548], ["O", 0.7766, 0.663, 0.3486], ["O", 0.5225, 0.1952, 0.6326], ["N", 0.3224, 0.3034, 0.1018], ["Hf", 0.9012, 0.224, 0.1303], ["Hf", 0.4616, 0.5409, 0.8924], ["Si", 0.4496, 0.2735, 0.0288], ["O", 0.402, 0.5616, 0.5117], ["O", 0.0696, 0.9621, 0.8921], ["Si", 0.9835, 0.6533, 0.8134], ["Si", 0.6497, 0.5118, 0.6624], ["O", 0.9009, 0.34, 0.8346], ["Si", 0.7753, 0.7384, 0.6767], ["Si", 0.3346, 0.0665, 0.9383], ["Hf", 0.5006, 0.2147, 0.8132], ["Hf", 0.1048, 0.0258, 0.1459], ["Hf", 0.6956, 0.1213, 0.5881], ["O", 0.0043, 0.9252, 0.683], ["N", 0.2243, 0.099, 0.0269], ["O", 0.9128, 0.0919, 0.8096], ["Si", 0.406, 0.2587, 0.5884], ["O", 0.0836, 0.2137, 0.1402], ["Hf", 0.2021, 0.2608, 0.7653], ["O", 0.0095, 0.6034, 0.6875], ["O", 0.4587, 0.741, 0.887], ["Si", 0.9213, 0.9196, 0.5696], ["Si", 0.6192, 0.1801, 0.1995], ["O", 0.9703, 0.4664, 0.5263], ["N", 0.6055, 0.9815, 0.5374], ["O", 0.7156, 0.4052, 0.7214], ["Si", 0.2124, 0.2191, 0.4418], ["O", 0.327, 0.7505, 0.1842], ["Si", 0.0551, 0.8443, 0.9643], ["Hf", 0.2944, 0.769, 0.8364], ["N", 0.4467, 0.8532, 0.587], ["N", 0.6784, 0.7791, 0.9832], ["N", 0.4731, 0.36, 0.9086], ["O", 0.2505, 0.8771, 0.7174], ["Si", 0.4846, 0.4667, 0.4578], ["Si", 0.1763, 0.7358, 0.1606], ["N", 0.8541, 0.7326, 0.8069], ["O", 0.083, 0.3678, 0.6835], ["O", 0.0041, 0.9194, 0.4585], ["N", 0.1369, 0.8557, 0.0822], ["N", 0.1012, 0.73, 0.8783], ["N", 0.9247, 0.0445, 0.1665], ["O", 0.8172, 0.1701, 0.994], ["Si", 0.1436, 0.6021, 0.9583], ["Si", 0.1176, 0.9995, 0.4367], ["O", 0.8568, 0.2577, 0.6257], ["O", 0.3241, 0.1393, 0.8131], ["O", 0.6821, 0.061, 0.1561], ["O", 0.8528, 0.7973, 0.577], ["O", 0.8386, 0.0289, 0.5742], ["N", 0.4658, 0.1311, 0.9694], ["O", 0.9112, 0.2804, 0.3681], ["Si", 0.8006, 0.2985, 0.747], ["Si", 0.6951, 0.767, 0.3144], ["O", 0.3502, 0.9278, 0.9179], ["O", 0.2853, 0.2129, 0.3265], ["Si", 0.2999, 0.6205, 0.5838], ["N", 0.0907, 0.1371, 0.4591], ["O", 0.5979, 0.4736, 0.5394], ["Hf", 0.2641, 0.8253, 0.3666], ["O", 0.4896, 0.8911, 0.0991], ["O", 0.1551, 0.9742, 0.299], ["N", 0.7692, 0.8729, 0.2628], ["O", 0.1099, 0.1259, 0.7255], ["N", 0.5499, 0.2842, 0.1302], ["N", 0.9402, 0.3839, 0.0596], ["O", 0.659, 0.8111, 0.7024], ["O", 0.3636, 0.3257, 0.7042], ["O", 0.7425, 0.4261, 0.3737], ["Si", 0.5229, 0.8808, 0.4583], ["Si", 0.0286, 0.0265, 0.7743], ["Si", 0.6571, 0.6663, 0.0732], ["Si", 0.7925, 0.0986, 0.8769], ["N", 0.2611, 0.74, 0.5166], ["O", 0.5396, 0.979, 0.7794], ["Hf", 0.8622, 0.5365, 0.4056], ["Si", 0.4596, 0.8102, 0.2046], ["O", 0.5911, 0.722, 0.2046], ["Hf", 0.9983, 0.2744, 0.5168], ["O", 0.4323, 0.3358, 0.477], ["Hf", 0.4224, 0.3003, 0.2656], ["O", 0.2792, 0.5908, 0.9258], ["N", 0.7068, 0.1828, 0.7864], ["O", 0.1945, 0.5307, 0.5844], ["Hf", 0.5347, 0.8866, 0.9353], ["Si", 0.2981, 0.8642, 0.5888], ["O", 0.7567, 0.96, 0.8949], ["Si", 0.1958, 0.2433, 0.0514], ["O", 0.1363, 0.7393, 0.2916], ["N", 0.1176, 0.6173, 0.0981], ["O", 0.4841, 0.4582, 0.3202], ["O", 0.7031, 0.2151, 0.4515], ["O", 0.7467, 0.6097, 0.6289], ["O", 0.5338, 0.1691, 0.3083], ["O", 0.7496, 0.2458, 0.2327], ["Si", 0.7728, 0.293, 0.3648], ["O", 0.3307, 0.6481, 0.7179], ["O", 0.1505, 0.3414, 0.4652], ["O", 0.5577, 0.5551, 0.7549], ["Si", 0.7967, 0.9869, 0.1942], ["N", 0.2423, 0.9547, 0.4914], ["Si", 0.5612, 0.9088, 0.6608], ["Hf", 0.9428, 0.5472, 0.1155], ["N", 0.4401, 0.8694, 0.3357], ["O", 0.7806, 0.6089, 0.1021], ["O", 0.9188, 0.8251, 0.9977], ["Si", 0.8007, 0.8224, 0.9204], ["O", 0.6177, 0.7807, 0.4289], ["N", 0.0195, 0.5343, 0.9044], ["N", 0.1333, 0.3116, 0.9261], ["O", 0.5605, 0.5792, 0.0242], ["Si", 0.9995, 0.3835, 0.9252]]}, "structure_after_r2scan": {"lattice_angstrom": [[11.096, 0.108, 0.011], [0.108, 11.671, -0.068], [0.011, -0.068, 12.17]], "sites_fractional": [["O", 0.9717, 0.4989, 0.2683], ["Si", 0.0618, 0.4998, 0.6245], ["O", 0.3036, 0.1785, 0.5424], ["O", 0.7869, 0.6466, 0.3434], ["O", 0.5259, 0.1992, 0.637], ["N", 0.3249, 0.3028, 0.0965], ["Hf", 0.894, 0.2235, 0.1166], ["Hf", 0.4673, 0.5308, 0.8989], ["Si", 0.4583, 0.2655, 0.0259], ["O", 0.4028, 0.5754, 0.5076], ["O", 0.0984, 0.957, 0.8777], ["Si", 0.985, 0.6543, 0.8223], ["Si", 0.6431, 0.5124, 0.6652], ["O", 0.896, 0.3395, 0.8366], ["Si", 0.7775, 0.7398, 0.6856], ["Si", 0.3304, 0.066, 0.9393], ["Hf", 0.4968, 0.207, 0.8108], ["Hf", 0.1117, 0.0292, 0.1539], ["Hf", 0.6956, 0.1209, 0.5891], ["O", 0.0208, 0.9175, 0.6807], ["N", 0.2219, 0.1003, 0.0301], ["O", 0.9102, 0.0643, 0.8203], ["Si", 0.4034, 0.2606, 0.5925], ["O", 0.0796, 0.2192, 0.1388], ["Hf", 0.1894, 0.2617, 0.7732], ["O", 0.0114, 0.6047, 0.7012], ["O", 0.4608, 0.7458, 0.8777], ["Si", 0.9275, 0.9122, 0.5773], ["Si", 0.6229, 0.1752, 0.2042], ["O", 0.956, 0.4735, 0.5356], ["N", 0.6042, 0.9842, 0.5361], ["O", 0.7061, 0.4009, 0.7199], ["Si", 0.2143, 0.2203, 0.4407], ["O", 0.3317, 0.752, 0.188], ["Si", 0.0657, 0.8543, 0.9616], ["Hf", 0.2954, 0.7756, 0.8194], ["N", 0.452, 0.8437, 0.5746], ["N", 0.6781, 0.7805, 0.9874], ["N", 0.4803, 0.3508, 0.9104], ["O", 0.2658, 0.8887, 0.7072], ["Si", 0.4837, 0.4706, 0.4625], ["Si", 0.179, 0.7419, 0.157], ["N", 0.8542, 0.7391, 0.8126], ["O", 0.0793, 0.3745, 0.6843], ["O", 0.0001, 0.9208, 0.4628], ["N", 0.139, 0.8627, 0.0823], ["N", 0.1072, 0.7302, 0.8847], ["N", 0.9284, 0.0482, 0.1623], ["O", 0.8072, 0.1619, 0.9904], ["Si", 0.15, 0.6026, 0.959], ["Si", 0.1142, 0.0032, 0.4355], ["O", 0.8544, 0.2515, 0.6363], ["O", 0.3112, 0.1397, 0.8231], ["O", 0.6797, 0.0498, 0.1693], ["O", 0.8603, 0.7902, 0.588], ["O", 0.8412, 0.022, 0.5933], ["N", 0.4713, 0.1237, 0.9644], ["O", 0.9068, 0.3109, 0.393], ["Si", 0.794, 0.2957, 0.7516], ["Si", 0.7137, 0.7594, 0.3085], ["O", 0.3451, 0.9288, 0.9162], ["O", 0.2823, 0.2251, 0.3249], ["Si", 0.2897, 0.6284, 0.5754], ["N", 0.0845, 0.1417, 0.4534], ["O", 0.6052, 0.4828, 0.5393], ["Hf", 0.2607, 0.8243, 0.3636], ["O", 0.4875, 0.8898, 0.096], ["O", 0.1525, 0.9746, 0.3025], ["N", 0.7948, 0.8562, 0.2497], ["O", 0.096, 0.1311, 0.7205], ["N", 0.559, 0.2752, 0.1274], ["N", 0.9283, 0.3853, 0.0551], ["O", 0.6593, 0.8201, 0.7038], ["O", 0.3532, 0.3147, 0.7092], ["O", 0.7188, 0.4189, 0.3581], ["Si", 0.5314, 0.8802, 0.4542], ["Si", 0.036, 0.0181, 0.771], ["Si", 0.6603, 0.6708, 0.0742], ["Si", 0.7832, 0.0929, 0.8765], ["N", 0.2454, 0.747, 0.5118], ["O", 0.5255, 0.9844, 0.7673], ["Hf", 0.8654, 0.5082, 0.392], ["Si", 0.4659, 0.8167, 0.2039], ["O", 0.5981, 0.724, 0.2022], ["Hf", 0.9978, 0.2768, 0.5312], ["O", 0.4301, 0.3487, 0.4984], ["Hf", 0.4188, 0.3071, 0.2559], ["O", 0.2868, 0.5758, 0.9186], ["N", 0.7027, 0.1806, 0.7892], ["O", 0.1854, 0.5349, 0.5722], ["Hf", 0.5331, 0.8933, 0.9339], ["Si", 0.2977, 0.8668, 0.5792], ["O", 0.7302, 0.9602, 0.8956], ["Si", 0.193, 0.2446, 0.0496], ["O", 0.1307, 0.7444, 0.2809], ["N", 0.1275, 0.6217, 0.0934], ["O", 0.473, 0.4542, 0.3305], ["O", 0.7113, 0.2042, 0.4533], ["O", 0.7434, 0.6106, 0.6523], ["O", 0.5345, 0.1809, 0.309], ["O", 0.7615, 0.2331, 0.2414], ["Si", 0.7657, 0.2895, 0.3675], ["O", 0.3122, 0.656, 0.7054], ["O", 0.1528, 0.3413, 0.4778], ["O", 0.5392, 0.5458, 0.7528], ["Si", 0.8052, 0.9777, 0.1946], ["N", 0.2457, 0.9584, 0.4848], ["Si", 0.5564, 0.9122, 0.6549], ["Hf", 0.9521, 0.5441, 0.119], ["N", 0.4456, 0.8699, 0.3337], ["O", 0.7901, 0.6161, 0.105], ["O", 0.9209, 0.8532, 0.9866], ["Si", 0.7972, 0.8281, 0.92], ["O", 0.6394, 0.7896, 0.4191], ["N", 0.0187, 0.5361, 0.9099], ["N", 0.1277, 0.3093, 0.9293], ["O", 0.5639, 0.5805, 0.0263], ["Si", 0.9911, 0.3873, 0.9285]]}, "run_times": ["r²SCAN and HSE06 on the channel's crystal in our DFT code (8 atoms): 26 s on 16 vCPUs (Intel Xeon).", "melt, quench and vibrations of the glass with PET-MAD, 6 runs (118 atoms): 1,035 to 2,835 s each on 4 vCPUs (AMD EPYC, Intel Xeon).", "r²SCAN relaxation of the glass in our DFT code, 6 runs (118 atoms): 209 to 656 s each on 16 vCPUs (AMD EPYC, Intel Xeon).", "levels of the glass in our DFT code, once with HSE06 and twice with dielectric-dependent PBE0, 6 runs (118 atoms): 405 to 1,220 s each on 16 vCPUs (AMD EPYC, Intel Xeon).", "melt and quench of the insulator on the channel with PET-MAD, 10 runs (231 atoms): 681 to 1,693 s each on 16 vCPUs (AMD EPYC, Intel Xeon).", "r²SCAN relaxation of the stack in our DFT code, 10 runs (231 atoms): 125 to 315 s each on 16 vCPUs (AMD EPYC, Intel Xeon)."]}